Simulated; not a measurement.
{"formula": "V6PdSi", "space_group": "Pm-3", "property": "relaxed structure and formation energy", "method": {"name": "r²SCAN", "program": "dft", "known_error": "On magnetic metals in our tests, it missed measured formation enthalpies by 0.08 eV per atom and volumes by 2% on average. Its competing phases and elements may have used one too. Put on one zero, their energies agreed within 0.13 meV per atom in nine of ten, but about one magnetic run in fifty ended in another state."}, "notes": ["A learned potential took the relaxation's first steps, and DFT finished it. No distortion of lower symmetry was looked for, except any that an order of spins or orbitals brings, so the crystal may be unstable against one.", "The hull is built from a list of measured and predicted phases of these elements, in the same method. Most of those were relaxed by a learned potential and then loosely by DFT, which in a few left the potential's cell as it was.", "In our tests the cohesive energies of 22 transition metals missed by 0.4 eV per atom on average, and a compound carries its elements' errors in proportion.", "The states at the Fermi level are averaged over about 0.1 eV.", "The formation energy is relative to bcc V, fcc Pd (ferromagnetic in r²SCAN, unlike the real metal; the moments lower that metal by about 10 meV per Pd atom) and diamond Si.", "Our list of phases has no other structure of this formula, so none was compared."], "caution": "Some of these results are doubtful; see the notes after them.", "values": {"formation_energy_eV_per_atom": -0.304, "energy_above_hull_meV_per_atom": 32, "cohesive_energy_eV_per_atom": 4.9, "band_gap_eV": 0.0, "states_at_fermi_level_per_eV_per_atom": 1.22, "unenhanced_sommerfeld_coefficient_mJ_per_K2_per_mol_of_atoms": 2.86, "density_g_per_cm3": 6.89, "volume_Å3_per_atom": 13.26, "magnetic_order": "ferromagnetic", "kind_of_order_is_decided_in_this_method": false, "net_moment_μB_per_formula_unit": 2.44, "dimensions_of_bonding": 3, "is_polar": false, "nearest_neighbours_Å": {"V–V": 2.32, "V–Si": 2.64, "V–Pd": 2.66}, "neighbours": {"V": "10 V (1 at 2.32, 1 at 2.41 and 8 at 2.90 Å), 2 Si at 2.64 Å and 2 Pd at 2.66 Å", "Pd": "12 V at 2.66 Å [icosahedron]", "Si": "12 V at 2.64 Å [icosahedron]"}, "lowest_mixture_of_other_formulas": [{"formula": "V13Si3", "space_group": "Fm-3", "share_of_atoms": 0.667, "formation_energy_eV_per_atom": -0.395, "structure_is_from": "our own calculations"}, {"formula": "V3Pd2", "space_group": "I4/mmm", "share_of_atoms": 0.298, "formation_energy_eV_per_atom": -0.228, "structure_is_from": "OQMD"}, {"formula": "V5Pd", "space_group": "C2/m", "share_of_atoms": 0.036, "formation_energy_eV_per_atom": -0.126, "structure_is_by_analogy": true}], "energy_above_that_mixture_meV_per_atom": 32}, "structure": {"cell": {"a": 4.734}, "sites": [["V", "6f", 0.2546, 0, 0.5], ["Pd", "1a", 0, 0, 0], ["Si", "1b", 0.5, 0.5, 0.5]], "relaxed_in": "r²SCAN", "before_relaxation": {"source": "a calculated one from the Open Quantum Materials Database", "space_group": "Pm-3", "cell": {"a": 4.735}, "sites": [["V", "6f", 0.2579, 0, 0.5], ["Pd", "1a", 0, 0, 0], ["Si", "1b", 0.5, 0.5, 0.5]]}}, "notes_on_the_results": {"notes": ["The relaxed crystal is itself among the listed phases, one from OQMD.", "The magnetic order is undecided, since the lowest states are too close to rank with confidence. DFT often gives a metal weak moments that the real one lacks, so this one's may not be real."]}, "run_times": {"relaxation_and_ground_state": ["The learned potential PET-OMat, first guess at the structure, which DFT may not use (8 atoms): 11 s on 4 vCPUs (AMD EPYC).", "r²SCAN single point, 8 runs (8 atoms): from 7 s (5×5×5 k-mesh, spin-polarised) to 50 s (432 k-points, spin-polarised, light settings) on 4 vCPUs (AMD EPYC), summing to 3.5 min.", "r²SCAN single point, 5 runs (spin-polarised): from 19 s (16 atoms, 6×6×6 k-mesh, light settings) to 93 s (16 atoms, 432 k-points) on 16 vCPUs (AMD EPYC), summing to 3.0 min.", "r²SCAN relaxation, 2 runs (spin-polarised): 8 s (8 atoms, 432 k-points, 4 steps) and 79 s (16 atoms, 180 k-points, 6 steps) on 16 vCPUs (AMD EPYC).", "r²SCAN single point with band energies (8 atoms, 864 k-points, bands at 121 k-points, spin-polarised): 14 s on 16 vCPUs (AMD EPYC).", "Together these used 90 vCPU-minutes."]}}